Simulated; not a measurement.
{"formula": "C6H5HgN5S2", "space_group": "C2/c", "property": "Bader charges", "method": {"name": "r²SCAN+rVV10, with Bader's analysis of the density", "program": "our DFT code", "known_error": "In our tests on over 100 crystals, our DFT code's and VASP's mean charges of an element differed by 0.01 e in the median, and by about 0.3 e at most, in perchlorates, where our DFT code's match a calculation with all the electrons."}, "notes": ["Sites are numbered by element in the order of the structure's list, and are given only where an element's atoms differ by 0.05 e or more.", "A Bader charge is not an oxidation state: in a salt it's usually smaller, and in an alloy it also counts how the atoms share the space.", "Our own script averages the atoms' charges, and gives any maximum of the density on a bond between two like atoms of a non-metal or metalloid to those atoms.", "The values leave out spin–orbit coupling.", "The remaining notes are on the crystal's structure and ground state.", "The gap in r²SCAN+rVV10 is typically 20 to 30% too narrow, by our tests."], "values": {"mean_charges_e": {"Hg": 0.82, "C": 0.66, "N": -1.32, "H": 0.25, "S": 0.28}, "charges_of_unlike_sites_e": {"C1": 0.6, "C2": 0.54, "C3": 0.0, "C4": 0.58, "C5": 1.66, "C6": 0.58, "H1": 0.11, "H2": 0.09, "H3": 0.47, "H4": 0.09, "H5": 0.51}, "mean_basin_volumes_Å3": {"Hg": 22.7, "C": 9.6, "N": 17.7, "H": 5.0, "S": 28.3}}, "structure": {"cell": {"a": 25.074, "b": 5.992, "c": 17.543, "beta": 129.26}, "sites": [["Hg", "8f", 0.0741, 0.1525, 0.1585], ["C", "8f", -0.0026, 0.3075, 0.6172], ["C", "8f", 0.1193, 0.3323, 0.3695], ["C", "8f", 0.1508, 0.3534, 0.4683], ["C", "8f", 0.1521, 0.4286, 0.6632], ["C", "8f", 0.1753, -0.0003, 0.3988], ["C", "8f", 0.1948, 0.1812, 0.5291], ["N", "8f", 0.0152, 0.4923, 0.6405], ["N", "8f", 0.131, 0.1588, 0.3341], ["N", "8f", 0.1421, 0.2372, 0.6607], ["N", "8f", 0.1889, 0.1737, 0.8659], ["N", "8f", 0.207, 0.0059, 0.496], ["H", "8f", 0.0833, 0.4563, 0.3159], ["H", "8f", 0.1416, 0.4961, 0.4962], ["H", "8f", 0.1709, 0.1774, 0.7955], ["H", "8f", 0.2212, 0.183, 0.6076], ["H", "8f", 0.2259, 0.287, 0.9153], ["S", "8f", 0.0337, 0.0519, 0.9179], ["S", "8f", 0.1688, 0.3031, 0.1665]], "relaxed_in": "r²SCAN+rVV10", "starting_structure": "a measured one from the Crystallography Open Database"}, "ground_state": {"method": "r²SCAN+rVV10", "program": "our DFT code", "energy_above_hull_meV_per_atom": 239, "magnetic_order": "none"}, "notes_on_the_results": {"notes": ["The remaining notes are on the crystal's structure and ground state.", "Its volume ends 5% smaller than in the measured structure from which it began. The calculation leaves out thermal and zero-point expansion."]}, "run_times": {"this_property": ["Our DFT code, r²SCAN+rVV10 single point with Bader charges (76 atoms, 48 k-points): 49 s on 16 vCPUs (AMD EPYC)."]}}